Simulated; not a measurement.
{"material": "Ir(001) on Si₂N₂O(110) (sinoite structure)", "family": "metal films on covalent crystals", "design": {"metal": "Ir(001)", "substrate": "Si2N2O(110)"}, "interface": "Ir(001) on Si₂N₂O(110) (sinoite structure)", "metal_structure": "fcc", "model": "A clean film on a clean face, at 0 K. It is strained to a common cell with at least six of its atoms to a layer, and never to a smaller one or a multiple of that, even where the two lattices match, so it usually meets the face at many different sites. The work of adhesion is the work to part them, or twice the metal's surface energy if that is less. The contact angle follows from it by the Young–Dupré equation.", "method": "r²SCAN+rVV10 with PAW at 450 eV, in the DFT code. The learned potential PET-MAD searched for the face's reconstruction and the film's placing, and DFT relaxed the lowest that it found, with the ceramic's lower half held and the film's outer layers rigid. There is no dipole correction. Each material's crystal and surface energy, and an insulator's band edges, were calculated once beforehand, and aren't among this design's timed runs.", "check_against_measurements": {"summary": "This method failed its check. The work of adhesion was compared with published wetting, mostly read at second hand. Nearly all is of liquid drops, whose works were divided by 0.78, the median ratio of the liquids' measured tensions to the calculated surface energies. On 27 pairs, changes were 0.65 J/m² off, where 0.45 was allowed and predicting none gives 0.61, and the values were 0.7 J/m² too high on average, perhaps because the measured faces were oxidised. Changes of metal on one crystal were 0.44 off, against 0.70, and changes of crystal 0.92, against 0.36. The angle was not scored, and the height and the barrier are unchecked. Only six of the listed crystals were compared, and no film of Sb, Bi or a compound.", "properties": {}}, "work_of_adhesion_J_per_m2": 2.44, "work_to_part_J_per_m2": 2.44, "work_to_part_before_sides_relax_J_per_m2": 3.95, "work_to_part_by_PET_MAD_J_per_m2": 1.73, "given_back_as_sides_relax_J_per_m2": {"film": 0.28, "ceramic": 1.23}, "contact_angle_degrees": 108, "metal_surface_energy_J_per_m2": 3.55, "ceramic_surface_energy_mean_of_both_faces_J_per_m2": 2.17, "first_layer_above_highest_ceramic_atom_angstrom": 1.72, "first_layer_to_nearest_ceramic_atom": {"Ir–N": {"least_angstrom": 2.09, "mean_angstrom": 2.64, "film_atoms": 14, "film_atoms_near_the_least": 7, "near_means_within_angstrom": 0.35}, "Ir–Si": {"least_angstrom": 2.28, "mean_angstrom": 2.78, "film_atoms": 14, "film_atoms_near_the_least": 5, "near_means_within_angstrom": 0.35}, "Ir–O": {"least_angstrom": 3.03, "mean_angstrom": 3.38, "film_atoms": 14, "film_atoms_near_the_least": 7, "near_means_within_angstrom": 0.35}}, "in_the_top_angstrom_of_a_cell_of_the_bare_face": "1 N, 1 Si and 1 O", "area_angstrom2": 101.0, "film_principal_strains": [0.0211, -0.0388], "angle_as_laid_between_film_shortest_in_plane_bond_and_face_shortest_repeat_degrees": 0.0, "k_mesh": [5, 2, 1], "electron_barrier_with_HSE06_edges_eV": 4.38, "ceramic_HSE06_gap_on_its_mesh_eV": 6.68, "barrier_range_over_the_middle_atoms_eV": 0.63, "barrier_definition": "The bulk's HSE06 conduction edge, lined up on the electrostatic potential at the slab's middle atoms, less the slab's r²SCAN+rVV10 Fermi level. The range is the span of those atoms' line-ups. That span is between single sites of a thin, relaxed slab, and isn't the mean's error. In 173 test designs the innermost atoms alone moved the mean by at most about 0.25 eV.", "bulk_HSE06_and_r2SCAN_edges_seconds_on_16_CPUs": 11, "crystals": ["Si₂N₂O is indexed in Cmc21, with a = 8.867 Å, b = 5.481 Å, c = 4.845 Å, as DFT relaxed it. It started from the Crystallography Open Database's entry 2000185, which PET-MAD relaxed first."], "structure_relaxed_by_PET_MAD": {"cell_angstrom": [[0.0, 5.212, 0.0], [-19.38, 0.0, 0.0], [0.0, 0.0, 26.547]], "elements": ["N", "N", "N", "N", "Si", "Si", "Si", "Si", "O", "O", "O", "O", "N", "N", "N", "N", "Si", "Si", "Si", "Si", "Si", "Si", "Si", "Si", "N", "N", "N", "N", "O", "O", "O", "O", "Si", "Si", "Si", "Si", "N", "N", "N", "N", "N", "N", "N", "N", "Si", "Si", "Si", "Si", "O", "O", "O", "O", "N", "N", "N", "N", "Si", "Si", "Si", "Si", "Si", "Si", "Si", "Si", "N", "N", "N", "N", "O", "O", "O", "O", "Si", "Si", "Si", "Si", "N", "N", "N", "N", "Ir", "Ir", "Ir", "Ir", "Ir", "Ir", "Ir", "Ir", "Ir", "Ir", "Ir", "Ir", "Ir", "Ir", "Ir", "Ir", "Ir", "Ir", "Ir", "Ir", "Ir", "Ir", "Ir", "Ir", "Ir", "Ir", "Ir", "Ir", "Ir", "Ir", "Ir", "Ir", "Ir", "Ir", "Ir", "Ir", "Ir", "Ir", "Ir", "Ir", "Ir", "Ir", "Ir", "Ir", "Ir", "Ir", "Ir", "Ir", "Ir", "Ir", "Ir", "Ir", "Ir", "Ir", "Ir", "Ir"], "positions_angstrom": [[-13.801, 3.495, 5.5], [-8.956, 3.495, 5.5], [-4.111, 3.495, 5.5], [-18.646, 3.495, 5.5], [-12.298, 3.856, 5.913], [-7.454, 3.856, 5.913], [-2.609, 3.856, 5.913], [-17.144, 3.856, 5.913], [-11.716, 0.126, 6.029], [-6.872, 0.126, 6.029], [-2.027, 0.126, 6.029], [-16.561, 0.126, 6.029], [-11.35, 2.692, 6.653], [-6.505, 2.692, 6.653], [-1.66, 2.692, 6.653], [-16.195, 2.692, 6.653], [-9.655, 2.925, 6.9], [-4.81, 2.925, 6.9], [-19.345, 2.925, 6.9], [-14.5, 2.925, 6.9], [-12.105, 1.242, 7.186], [-7.26, 1.242, 7.186], [-2.415, 1.242, 7.186], [-16.95, 1.242, 7.186], [-13.785, 1.427, 7.472], [-8.94, 1.427, 7.472], [-4.095, 1.427, 7.472], [-18.63, 1.427, 7.472], [-14.313, 4.005, 8.137], [-9.468, 4.005, 8.137], [-4.623, 4.005, 8.137], [-19.158, 4.005, 8.137], [-9.692, 0.339, 8.589], [-4.847, 0.339, 8.589], [-0.002, 0.339, 8.589], [-14.537, 0.339, 8.589], [-11.368, 0.718, 8.65], [-6.523, 0.718, 8.65], [-1.678, 0.718, 8.65], [-16.212, 0.718, 8.65], [-13.763, 0.535, 10.084], [-8.933, 0.477, 10.108], [-4.088, 0.462, 10.13], [-18.608, 0.476, 10.12], [-12.108, 0.94, 10.172], [-7.276, 0.859, 10.218], [-2.42, 0.854, 10.246], [-16.944, 0.868, 10.238], [-11.842, 2.496, 10.544], [-7.059, 2.343, 10.859], [-2.254, 2.321, 10.963], [-16.723, 2.312, 10.991], [-11.361, 5.065, 11.296], [-6.545, 4.931, 11.295], [-1.631, 4.926, 11.303], [-16.16, 4.935, 11.266], [-9.692, 5.237, 11.582], [-4.888, 5.272, 11.612], [-19.347, 5.256, 11.619], [-14.506, 5.233, 11.532], [-12.096, 3.572, 11.741], [-7.356, 3.536, 11.93], [-2.433, 3.567, 12.014], [-16.848, 3.567, 12.04], [-13.726, 3.835, 12.074], [-9.034, 3.786, 12.211], [-4.093, 3.931, 12.349], [-18.5, 3.94, 12.376], [-14.304, 1.256, 12.526], [-9.299, 1.216, 12.592], [-4.791, 1.395, 12.508], [-19.225, 1.382, 12.504], [-9.823, 2.62, 13.242], [-4.947, 2.781, 13.363], [0.1, 2.749, 13.392], [-14.252, 2.699, 13.254], [-11.515, 2.826, 13.164], [-6.644, 3.236, 13.504], [-1.574, 3.271, 13.538], [-15.881, 3.295, 13.536], [-15.656, 2.014, 15.247], [-12.566, 2.192, 14.862], [-9.883, 2.044, 15.468], [-7.156, 1.986, 15.206], [-4.38, 2.005, 15.444], [-1.731, 1.972, 15.244], [-18.295, 2.026, 15.38], [-15.506, 4.644, 15.26], [-12.749, 4.806, 15.297], [-9.942, 4.663, 15.383], [-7.093, 4.614, 15.206], [-4.375, 4.631, 15.364], [-1.636, 4.617, 15.231], [-18.278, 4.648, 15.345], [-16.884, 3.339, 17.228], [-14.089, 3.344, 17.164], [-11.366, 3.364, 17.189], [-8.509, 3.339, 17.216], [-5.791, 3.324, 17.214], [-3.008, 3.322, 17.233], [-0.281, 3.327, 17.21], [-16.852, 0.713, 17.216], [-14.157, 0.756, 17.131], [-11.376, 0.753, 17.214], [-8.448, 0.708, 17.145], [-5.798, 0.704, 17.199], [-2.954, 0.695, 17.211], [-0.294, 0.711, 17.183], [-15.483, 2.026, 19.129], [-12.714, 2.026, 19.129], [-9.946, 2.026, 19.129], [-7.177, 2.026, 19.129], [-4.409, 2.026, 19.129], [-1.64, 2.026, 19.129], [-18.252, 2.026, 19.129], [-15.483, 4.632, 19.129], [-12.714, 4.632, 19.129], [-9.946, 4.632, 19.129], [-7.177, 4.632, 19.129], [-4.409, 4.632, 19.129], [-1.64, 4.632, 19.129], [-18.252, 4.632, 19.129], [-16.867, 3.329, 21.047], [-14.099, 3.329, 21.047], [-11.33, 3.329, 21.047], [-8.562, 3.329, 21.047], [-5.793, 3.329, 21.047], [-3.024, 3.329, 21.047], [-0.256, 3.329, 21.047], [-16.867, 0.723, 21.047], [-14.099, 0.723, 21.047], [-11.33, 0.723, 21.047], [-8.562, 0.723, 21.047], [-5.793, 0.723, 21.047], [-3.024, 0.723, 21.047], [-0.256, 0.723, 21.047]]}, "structure_relaxed_by_DFT": {"cell_angstrom": [[0.0, 5.212, 0.0], [-19.38, 0.0, 0.0], [0.0, 0.0, 26.547]], "elements": ["N", "N", "N", "N", "Si", "Si", "Si", "Si", "O", "O", "O", "O", "N", "N", "N", "N", "Si", "Si", "Si", "Si", "Si", "Si", "Si", "Si", "N", "N", "N", "N", "O", "O", "O", "O", "Si", "Si", "Si", "Si", "N", "N", "N", "N", "N", "N", "N", "N", "Si", "Si", "Si", "Si", "O", "O", "O", "O", "N", "N", "N", "N", "Si", "Si", "Si", "Si", "Si", "Si", "Si", "Si", "N", "N", "N", "N", "O", "O", "O", "O", "Si", "Si", "Si", "Si", "N", "N", "N", "N", "Ir", "Ir", "Ir", "Ir", "Ir", "Ir", "Ir", "Ir", "Ir", "Ir", "Ir", "Ir", "Ir", "Ir", "Ir", "Ir", "Ir", "Ir", "Ir", "Ir", "Ir", "Ir", "Ir", "Ir", "Ir", "Ir", "Ir", "Ir", "Ir", "Ir", "Ir", "Ir", "Ir", "Ir", "Ir", "Ir", "Ir", "Ir", "Ir", "Ir", "Ir", "Ir", "Ir", "Ir", "Ir", "Ir", "Ir", "Ir", "Ir", "Ir", "Ir", "Ir", "Ir", "Ir", "Ir", "Ir"], "positions_angstrom": [[-13.801, 3.495, 5.5], [-8.956, 3.495, 5.5], [-4.111, 3.495, 5.5], [-18.646, 3.495, 5.5], [-12.298, 3.856, 5.913], [-7.454, 3.856, 5.913], [-2.609, 3.856, 5.913], [-17.144, 3.856, 5.913], [-11.716, 0.126, 6.029], [-6.872, 0.126, 6.029], [-2.027, 0.126, 6.029], [-16.561, 0.126, 6.029], [-11.35, 2.692, 6.653], [-6.505, 2.692, 6.653], [-1.66, 2.692, 6.653], [-16.195, 2.692, 6.653], [-9.655, 2.925, 6.9], [-4.81, 2.925, 6.9], [-19.345, 2.925, 6.9], [-14.5, 2.925, 6.9], [-12.105, 1.242, 7.186], [-7.26, 1.242, 7.186], [-2.415, 1.242, 7.186], [-16.95, 1.242, 7.186], [-13.785, 1.427, 7.472], [-8.94, 1.427, 7.472], [-4.095, 1.427, 7.472], [-18.63, 1.427, 7.472], [-14.313, 4.005, 8.137], [-9.468, 4.005, 8.137], [-4.623, 4.005, 8.137], [-19.158, 4.005, 8.137], [-9.692, 0.339, 8.589], [-4.847, 0.339, 8.589], [-0.002, 0.339, 8.589], [-14.537, 0.339, 8.589], [-11.368, 0.718, 8.65], [-6.523, 0.718, 8.65], [-1.678, 0.718, 8.65], [-16.212, 0.718, 8.65], [-13.768, 0.544, 10.087], [-8.939, 0.48, 10.109], [-4.088, 0.449, 10.128], [-18.605, 0.472, 10.117], [-12.113, 0.952, 10.167], [-7.283, 0.862, 10.212], [-2.423, 0.847, 10.242], [-16.946, 0.884, 10.235], [-11.839, 2.508, 10.543], [-7.066, 2.342, 10.858], [-2.258, 2.307, 10.97], [-16.714, 2.331, 10.978], [-11.374, 5.085, 11.298], [-6.553, 4.928, 11.284], [-1.633, 4.91, 11.291], [-16.163, 4.963, 11.277], [-9.703, 5.253, 11.58], [-4.896, 5.262, 11.601], [-19.35, 5.245, 11.607], [-14.506, 5.253, 11.539], [-12.11, 3.591, 11.726], [-7.375, 3.542, 11.913], [-2.433, 3.56, 12.006], [-16.84, 3.583, 12.026], [-13.738, 3.842, 12.071], [-9.049, 3.794, 12.198], [-4.093, 3.925, 12.348], [-18.495, 3.936, 12.374], [-14.264, 1.264, 12.536], [-9.327, 1.236, 12.582], [-4.805, 1.389, 12.479], [-19.235, 1.371, 12.478], [-9.838, 2.636, 13.244], [-4.955, 2.761, 13.337], [0.114, 2.724, 13.366], [-14.241, 2.709, 13.259], [-11.535, 2.882, 13.174], [-6.656, 3.242, 13.493], [-1.56, 3.268, 13.53], [-15.874, 3.306, 13.522], [-15.638, 2.003, 15.202], [-12.506, 2.172, 14.883], [-9.869, 2.032, 15.457], [-7.121, 1.977, 15.17], [-4.363, 2.013, 15.407], [-1.707, 1.963, 15.209], [-18.28, 2.035, 15.35], [-15.546, 4.652, 15.181], [-12.712, 4.773, 15.26], [-9.903, 4.654, 15.364], [-7.064, 4.623, 15.147], [-4.357, 4.634, 15.341], [-1.63, 4.628, 15.177], [-18.255, 4.652, 15.332], [-16.848, 3.339, 17.174], [-14.072, 3.343, 17.103], [-11.365, 3.371, 17.127], [-8.477, 3.339, 17.16], [-5.77, 3.327, 17.166], [-2.988, 3.329, 17.182], [-0.26, 3.334, 17.162], [-16.835, 0.712, 17.173], [-14.12, 0.742, 17.086], [-11.374, 0.747, 17.158], [-8.418, 0.706, 17.119], [-5.779, 0.709, 17.169], [-2.936, 0.7, 17.17], [-0.271, 0.719, 17.153], [-15.46, 2.028, 19.092], [-12.692, 2.028, 19.092], [-9.924, 2.028, 19.092], [-7.155, 2.028, 19.092], [-4.386, 2.028, 19.092], [-1.618, 2.028, 19.092], [-18.229, 2.028, 19.092], [-15.46, 4.634, 19.092], [-12.692, 4.634, 19.092], [-9.924, 4.634, 19.092], [-7.155, 4.634, 19.092], [-4.386, 4.634, 19.092], [-1.618, 4.634, 19.092], [-18.229, 4.634, 19.092], [-16.845, 3.331, 21.009], [-14.076, 3.331, 21.009], [-11.308, 3.331, 21.009], [-8.539, 3.331, 21.009], [-5.771, 3.331, 21.009], [-3.002, 3.331, 21.009], [-0.234, 3.331, 21.009], [-16.845, 0.725, 21.009], [-14.076, 0.725, 21.009], [-11.308, 0.725, 21.009], [-8.539, 0.725, 21.009], [-5.771, 0.725, 21.009], [-3.002, 0.725, 21.009], [-0.234, 0.725, 21.009]]}, "notes_on_the_results": {"warnings": ["The ceramic's top, from which the height is taken, is at its highest N, and 0.26 Å above the bare face's. Of the atoms in its outer 1 Å, 5 of 6 N have risen by 0.22 to 0.26 Å, 4 of 4 Si have risen by 0.38 to 0.50 Å and 4 of 4 O have sunk by 0.17 to 0.28 Å. The rest have kept their heights within 0.1 Å."]}, "run_times": ["search of a film's placings with PET-MAD (136 atoms): 100 s on 16 vCPUs (AMD EPYC).", "r²SCAN+rVV10 relaxation of a slab, 5 runs (56 to 136 atoms): 85 to 1,063 s each on 16 vCPUs (AMD EPYC, Intel Xeon).", "r²SCAN+rVV10 levels of a slab (136 atoms): 250 s on 16 vCPUs (Intel Xeon)."]}